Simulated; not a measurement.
{"material": "K₀.₅Ag₀.₅Ta₀.₇₅Nb₀.₂₅O₃/LaScO₃ on GdScO₃(001)", "family": "junctions of perovskite oxides", "design": {"substrate": "GdScO3", "face": "001", "first": "K0.5Ag0.5Ta0.75Nb0.25O3", "second": "LaScO3"}, "junction": "K₀.₅Ag₀.₅Ta₀.₇₅Nb₀.₂₅O₃/LaScO₃ on GdScO₃(001)", "structure": "perovskite", "substrate": "GdScO₃", "face": "(001)", "method": {"program": "dft", "version": "0.2.0 for most permittivities and relaxations of superlattices", "settings": "PAW at 520 eV. Each layer is relaxed in r²SCAN as a strained bulk crystal. Its band edges are those of a dielectric-dependent hybrid, which is PBE0 with its share of exact exchange set once to the inverse of the layer's electronic permittivity in r²SCAN. r²SCAN adds the shifts from a finer k-mesh and from spin–orbit coupling. The potentials at the atoms of an r²SCAN superlattice line up the two layers, whose middles are held while the interfaces relax, and the barriers are the mean of its two interfaces'."}, "check_against_measurements": {"summary": "The barrier for holes was compared with five measured junctions (Schafranek et al., 2011; Treske et al., 2015; Baniecki et al., 2017; Kim et al., 2019; Hoffmann et al., 2026), which are too few for a verdict. Two of the five are photoemission values that their authors think 0.3 and 0.4 eV too small, and two more junctions were left out since laboratories disagree. Its mean error was 0.58 eV in a value, more than the measured values' mean size of 0.34 eV, and 0.43 eV in a change between two junctions, which beats predicting no change (0.73 eV) only through one of the five. Two barriers calculated as 1.1 eV were measured as 0.16 and 0.30 eV, and one calculated as −0.54 eV as 0.15 eV. HSE06, which hadn't been chosen beforehand, did better on the same five, with 0.37 eV in a value and 0.16 eV in a change. The barrier for electrons did worse than predicting no change, with a mean error of 1.2 eV on six junctions, whose values were derived from valence offsets and gaps, or from tunnelling fits that their authors call underestimates (Kim et al., 2017 and 2019; Cho et al., 2021). Alloys and the gaps are unchecked.", "properties": {"barrier for holes": {"bar": "missed, with too few cases, an error in a change of 0.43 eV, against a bar of 0.35 and 0.73 for predicting no change, and an error in a value of 0.58 eV, against a bar of 0.17", "least_change_taken_as_resolved": "0.75 eV"}}, "failed": {"barrier for electrons": "an error in a change of 0.83 eV, against a bar of 0.13 and 0.27 for predicting no change"}}, "warnings": "An alloy is one small ordered cell, the interfaces are undoped, and the atoms don't vibrate. Whether a layer could be grown, or would relax its strain, separate or take another structure, is untested. Each bulk layer keeps a centre of inversion, so a ferroelectric is calculated unpolarised. The superlattice's free planes can polarise. In five junctions with a titanate, barring their moves in the plane changed the r²SCAN line-up by up to 0.05 eV. Relaxed in the DFT code's r²SCAN, eleven alloys' lattice constants lay from 0.1% below to 0.8% above the interpolated ones, so an alloy's strains can be out by that much. Two B cations in equal amounts are in rock-salt order, whose gap may be far from a random alloy's. The layers share an AO plane at one interface and a BO₂ plane at the other, and the barriers are the mean of the two. Those planes leave no charge even where the cations' valences differ, so any electron gas is left out.", "definitions": "The barrier for electrons is the second layer's conduction edge less the first's, and that for holes is the first's valence edge less the second's. Of the four methods, the last is the result, and the only one that the check against measurements speaks of. The substrate only sets the lattice in the plane. Strain is positive under tension, against a lattice that in an alloy is interpolated linearly between calculated ones.", "barriers_from_the_first_layer_into_the_second_eV": {"r²SCAN": {"electrons": 2.269, "holes": 0.056}, "HSE06": {"electrons": 2.656, "holes": 0.064}, "dielectric-dependent hybrid": {"electrons": 2.689, "holes": 0.261}, "that hybrid with spin–orbit coupling": {"electrons": 2.725, "holes": 0.264}}, "calculated_alignment": "straddling (type I)", "layers": [{"material": "K₀.₅Ag₀.₅Ta₀.₇₅Nb₀.₂₅O₃", "is_an_ordered_model_of_an_alloy": true, "strains_along_the_cell_vectors_in_the_plane_percent": [0.02, 0.02], "principal_strains_in_the_plane_percent": [0.02, 0.02], "strain_along_the_growth_percent": 0.54, "mean_bonds_A": {"Ta–O": 1.983, "Nb–O": 1.985}, "mean_B_O_B_angles_degrees": {"in the plane": 179.9, "across the plane": 179.9}, "electronic_permittivity_r2scan": 5.52, "share_of_exact_exchange": 0.181, "orbitals_of_the_edges_r2scan": {"valence": {"O 2p": 0.823, "Ag 4d": 0.175}, "conduction": {"Ta 5d": 0.417, "Nb 4d": 0.566, "Ag 4d": 0.011}}, "gap_eV": {"r²SCAN": 2.167, "HSE06": 3.102, "dielectric-dependent hybrid": 3.26, "that hybrid with spin–orbit coupling": 3.219}, "structure_before_relaxing_A": {"symbols": ["O", "O", "O", "O", "O", "O", "O", "O", "O", "O", "O", "O", "Ta", "Ta", "Ta", "Nb", "K", "Ag", "K", "Ag"], "cell": [[5.601, 0.0, 0.0], [0.0, 5.601, 0.0], [0.0, 0.0, 7.918152]], "positions": [[1.260225, 1.540275, -0.197969], [4.060725, 1.260225, 0.197969], [1.540275, 4.340775, -0.197969], [4.340775, 4.060725, 0.197969], [0.280029, 0.0, 1.979538], [2.520471, 2.8005, 1.979538], [1.260225, 1.540275, 4.157045], [4.060725, 1.260225, 3.761107], [1.540275, 4.340775, 4.157045], [4.340775, 4.060725, 3.761107], [-0.280029, 0.0, 5.938614], [3.080529, 2.8005, 5.938614], [0.0, 0.0, 0.0], [2.8005, 2.8005, 0.0], [0.0, 0.0, 3.959076], [2.8005, 2.8005, 3.959076], [2.8005, 0.0, 1.979538], [0.0, 2.8005, 1.979538], [2.8005, 0.0, 5.938614], [0.0, 2.8005, 5.938614]]}, "structure_after_relaxing_A": {"symbols": ["O", "O", "O", "O", "O", "O", "O", "O", "O", "O", "O", "O", "Ta", "Ta", "Ta", "Nb", "K", "Ag", "K", "Ag"], "cell": [[5.601, 0.0, 0.0], [0.0, 5.601, 0.0], [-0.000108, 7.3e-05, 7.96154]], "positions": [[1.402466, 1.397667, 7.960003], [4.200622, 1.399793, -0.000241], [1.40027, 4.20128, 7.961781], [4.198426, 4.203406, 0.001537], [0.00069, 0.001522, 1.990737], [2.799394, 2.799474, 1.988991], [1.400851, 1.398394, 3.982314], [4.200674, 1.398996, 3.981015], [1.400219, 4.202076, 3.980525], [4.200041, 4.202679, 3.979226], [5.600202, -0.001449, 5.970803], [2.801498, 2.801598, 5.972549], [0.0, -0.0, -0.0], [2.8005, 2.8005, -0.0], [-5.4e-05, 3.6e-05, 3.98077], [2.800446, 2.800536, 3.98077], [2.800543, -1.5e-05, 1.993258], [-6.4e-05, 2.800577, 1.995613], [2.800349, 8.7e-05, 5.968282], [-4.4e-05, 2.800495, 5.965927]]}}, {"material": "LaScO₃", "is_an_ordered_model_of_an_alloy": false, "strains_along_the_cell_vectors_in_the_plane_percent": [-2.3, -2.3], "principal_strains_in_the_plane_percent": [-2.3, -2.3], "strain_along_the_growth_percent": 1.93, "mean_bonds_A": {"Sc–O": 2.084}, "mean_B_O_B_angles_degrees": {"in the plane": 148.1, "across the plane": 150.8}, "electronic_permittivity_r2scan": 4.65, "share_of_exact_exchange": 0.215, "orbitals_of_the_edges_r2scan": {"valence": {"O 2p": 0.959, "Sc 3p": 0.005, "La 5p": 0.011, "La 5d": 0.019, "La 4f": 0.006}, "conduction": {"O 2p": 0.027, "Sc 3d": 0.633, "La 5d": 0.114, "La 4f": 0.225}}, "gap_eV": {"r²SCAN": 4.492, "HSE06": 5.822, "dielectric-dependent hybrid": 6.209, "that hybrid with spin–orbit coupling": 6.209}, "structure_before_relaxing_A": {"symbols": ["O", "O", "O", "O", "O", "O", "O", "O", "O", "O", "O", "O", "Sc", "Sc", "Sc", "Sc", "La", "La", "La", "La"], "cell": [[5.601, 0.0, 0.0], [0.0, 5.601, 0.0], [0.0, 0.0, 8.221101]], "positions": [[1.260225, 1.540275, -0.205545], [4.060725, 1.260225, 0.205545], [1.540275, 4.340775, -0.205545], [4.340775, 4.060725, 0.205545], [0.280026, 0.0, 2.055275], [2.520474, 2.8005, 2.055275], [1.260225, 1.540275, 4.316096], [4.060725, 1.260225, 3.905006], [1.540275, 4.340775, 4.316096], [4.340775, 4.060725, 3.905006], [-0.280026, 0.0, 6.165826], [3.080526, 2.8005, 6.165826], [0.0, 0.0, 0.0], [2.8005, 2.8005, 0.0], [0.0, 0.0, 4.110551], [2.8005, 2.8005, 4.110551], [2.8005, 0.0, 2.055275], [0.0, 2.8005, 2.055275], [2.8005, 0.0, 6.165826], [0.0, 2.8005, 6.165826]]}, "structure_after_relaxing_A": {"symbols": ["O", "O", "O", "O", "O", "O", "O", "O", "O", "O", "O", "O", "Sc", "Sc", "Sc", "Sc", "La", "La", "La", "La"], "cell": [[5.601, 0.0, 0.0], [0.0, 5.601, 0.0], [0.0, 0.0, 8.263131]], "positions": [[1.138598, 1.664897, 7.837797], [3.939098, 1.135603, 0.425334], [1.661902, 4.465397, 7.837797], [4.462402, 3.936103, 0.425334], [0.519027, 0.13991, 2.065783], [2.281473, 2.94041, 2.065783], [1.138598, 1.664897, 4.5569], [3.939098, 1.135603, 3.706231], [1.661902, 4.465397, 4.5569], [4.462402, 3.936103, 3.706231], [5.081973, -0.13991, 6.197349], [3.319527, 2.66059, 6.197349], [0.0, -0.0, 0.0], [2.8005, 2.8005, 0.0], [0.0, -0.0, 4.131566], [2.8005, 2.8005, 4.131566], [2.861946, -0.211623, 2.065783], [-0.061446, 2.588877, 2.065783], [2.739054, 0.211623, 6.197349], [0.061446, 3.012123, 6.197349]]}}], "superlattice": {"thicknesses_A": {"K₀.₅Ag₀.₅Ta₀.₇₅Nb₀.₂₅O₃": 21.9, "LaScO₃": 26.9}, "atoms_held": [1, 3, 6, 8, 11, 14, 17, 20, 23, 26, 29, 31, 34, 36, 39, 42, 45, 48, 51, 53, 56, 59, 63, 66, 70, 73, 76, 79, 82, 85, 89, 92, 95, 98, 102, 105, 108, 111, 115, 118], "structure_before_relaxing_A": {"symbols": ["O", "O", "O", "O", "O", "O", "O", "O", "O", "O", "O", "O", "O", "O", "O", "O", "O", "O", "O", "O", "O", "O", "O", "O", "O", "O", "O", "O", "O", "O", "O", "O", "O", "Ta", "Ta", "Ta", "Ta", "Ta", "Ta", "Ta", "Ta", "Nb", "Nb", "Nb", "K", "K", "K", "Ag", "Ag", "Ag", "K", "K", "Ag", "Ag", "Ag", "O", "O", "O", "O", "O", "O", "O", "O", "O", "O", "O", "O", "O", "O", "O", "O", "O", "O", "O", "O", "O", "O", "O", "O", "O", "O", "O", "O", "O", "O", "O", "O", "O", "O", "O", "O", "O", "O", "O", "Sc", "Sc", "Sc", "Sc", "Sc", "Sc", "Sc", "Sc", "Sc", "Sc", "Sc", "Sc", "Sc", "La", "La", "La", "La", "La", "La", "La", "La", "La", "La", "La", "La", "La"], "cell": [[5.601, 0.0, 0.0], [0.0, 5.601, 0.0], [-0.000297, 0.000201, 48.749411]], "positions": [[1.402277, 1.397795, 48.747874], [1.402466, 1.397667, 7.960003], [1.402358, 1.39774, 15.921543], [4.200514, 1.399866, 7.961299], [4.200406, 1.399939, 15.922839], [1.400378, 4.201207, 0.000241], [1.40027, 4.20128, 7.961781], [1.400162, 4.201353, 15.923321], [4.198318, 4.203479, 7.963077], [4.19821, 4.203552, 15.924617], [0.00069, 0.001522, 1.990737], [0.000582, 0.001595, 9.952277], [0.000474, 0.001668, 17.913817], [2.799394, 2.799474, 1.988991], [2.799286, 2.799547, 9.950531], [2.799178, 2.79962, 17.912071], [1.400851, 1.398394, 3.982314], [1.400743, 1.398467, 11.943854], [1.400635, 1.39854, 19.905394], [4.200674, 1.398996, 3.981015], [4.200566, 1.399069, 11.942555], [4.200458, 1.399142, 19.904095], [1.400219, 4.202076, 3.980525], [1.400111, 4.202149, 11.942065], [1.400003, 4.202222, 19.903605], [4.200041, 4.202679, 3.979226], [4.199933, 4.202752, 11.940766], [4.199825, 4.202825, 19.902306], [5.600202, 5.599551, 5.970803], [5.600094, 5.599624, 13.932343], [2.801498, 2.801598, 5.972549], [2.80139, 2.801671, 13.934089], [2.801282, 2.801744, 21.895629], [-0.0, 0.0, -0.0], [5.600892, 7.3e-05, 7.96154], [5.600784, 0.000146, 15.92308], [2.800392, 2.800573, 7.96154], [2.800284, 2.800646, 15.92308], [5.600946, 3.6e-05, 3.98077], [5.600838, 0.000109, 11.94231], [5.60073, 0.000182, 19.90385], [2.800446, 2.800536, 3.98077], [2.800338, 2.800609, 11.94231], [2.80023, 2.800682, 19.90385], [2.800543, 5.600985, 1.993258], [2.800435, 5.8e-05, 9.954798], [2.800327, 0.000131, 17.916338], [5.600936, 2.800577, 1.995613], [5.600828, 2.80065, 9.957153], [5.60072, 2.800723, 17.918693], [2.800349, 8.7e-05, 5.968282], [2.800241, 0.00016, 13.929822], [5.600956, 2.800495, 5.965927], [5.600848, 2.800568, 13.927467], [5.60074, 2.800641, 21.889007], [1.138301, 1.665098, 23.534684], [1.138301, 1.665098, 31.797814], [1.138301, 1.665098, 40.060946], [3.938801, 1.135804, 24.385352], [3.938801, 1.135804, 32.648482], [3.938801, 1.135804, 40.911614], [3.939098, 1.135603, 0.425334], [1.661605, 4.465598, 23.534684], [1.661605, 4.465598, 31.797814], [1.661605, 4.465598, 40.060946], [4.462105, 3.936304, 24.385352], [4.462105, 3.936304, 32.648482], [4.462105, 3.936304, 40.911614], [4.462402, 3.936103, 0.425334], [0.51873, 0.140111, 26.025801], [0.51873, 0.140111, 34.288932], [0.51873, 0.140111, 42.552063], [2.281176, 2.940611, 26.025801], [2.281176, 2.940611, 34.288932], [2.281176, 2.940611, 42.552063], [1.138301, 1.665098, 28.516918], [1.138301, 1.665098, 36.780048], [1.138301, 1.665098, 45.04318], [3.938801, 1.135804, 27.666248], [3.938801, 1.135804, 35.92938], [3.938801, 1.135804, 44.19251], [1.661605, 4.465598, 28.516918], [1.661605, 4.465598, 36.780048], [1.661605, 4.465598, 45.04318], [4.462105, 3.936304, 27.666248], [4.462105, 3.936304, 35.92938], [4.462105, 3.936304, 44.19251], [5.081676, 5.461291, 21.894236], [5.081676, 5.461291, 30.157367], [5.081676, 5.461291, 38.420497], [5.081676, 5.461291, 46.683629], [3.31923, 2.660791, 30.157367], [3.31923, 2.660791, 38.420497], [3.31923, 2.660791, 46.683629], [5.600703, 0.000201, 23.960018], [5.600703, 0.000201, 32.223148], [5.600703, 0.000201, 40.48628], [2.800203, 2.800701, 23.960018], [2.800203, 2.800701, 32.223148], [2.800203, 2.800701, 40.48628], [2.8005, 2.8005, -0.0], [5.600703, 0.000201, 28.091584], [5.600703, 0.000201, 36.354715], [5.600703, 0.000201, 44.617846], [2.800203, 2.800701, 28.091584], [2.800203, 2.800701, 36.354715], [2.800203, 2.800701, 44.617846], [2.861649, 5.389578, 26.025801], [2.861649, 5.389578, 34.288932], [2.861649, 5.389578, 42.552063], [5.539257, 2.589078, 26.025801], [5.539257, 2.589078, 34.288932], [5.539257, 2.589078, 42.552063], [2.738757, 0.211824, 21.894236], [2.738757, 0.211824, 30.157367], [2.738757, 0.211824, 38.420497], [2.738757, 0.211824, 46.683629], [0.061149, 3.012324, 30.157367], [0.061149, 3.012324, 38.420497], [0.061149, 3.012324, 46.683629]]}, "structure_after_relaxing_A": {"symbols": ["O", "O", "O", "O", "O", "O", "O", "O", "O", "O", "O", "O", "O", "O", "O", "O", "O", "O", "O", "O", "O", "O", "O", "O", "O", "O", "O", "O", "O", "O", "O", "O", "O", "Ta", "Ta", "Ta", "Ta", "Ta", "Ta", "Ta", "Ta", "Nb", "Nb", "Nb", "K", "K", "K", "Ag", "Ag", "Ag", "K", "K", "Ag", "Ag", "Ag", "O", "O", "O", "O", "O", "O", "O", "O", "O", "O", "O", "O", "O", "O", "O", "O", "O", "O", "O", "O", "O", "O", "O", "O", "O", "O", "O", "O", "O", "O", "O", "O", "O", "O", "O", "O", "O", "O", "O", "Sc", "Sc", "Sc", "Sc", "Sc", "Sc", "Sc", "Sc", "Sc", "Sc", "Sc", "Sc", "Sc", "La", "La", "La", "La", "La", "La", "La", "La", "La", "La", "La", "La", "La"], "cell": [[5.601, 0.0, 0.0], [0.0, 5.601, 0.0], [-0.000297, 0.000201, 48.749411]], "positions": [[1.238141, 1.473901, 48.266365], [1.402466, 1.397667, 7.960003], [1.386982, 1.405726, 15.839201], [4.200514, 1.399866, 7.961299], [4.182143, 1.396065, 15.953209], [1.548652, 4.400899, -0.452256], [1.40027, 4.20128, 7.961781], [1.393594, 4.209298, 15.900543], [4.198318, 4.203479, 7.963077], [4.192107, 4.200847, 15.992017], [0.172621, 0.13914, 1.954885], [0.000582, 0.001595, 9.952277], [0.11356, 0.093541, 17.918901], [2.534658, 2.767912, 2.053071], [2.799286, 2.799547, 9.950531], [2.601618, 2.741756, 17.911485], [1.301739, 1.493131, 4.128036], [1.400743, 1.398467, 11.943854], [1.326853, 1.446944, 20.180346], [4.122961, 1.339648, 3.923588], [4.200566, 1.399069, 11.942555], [4.026447, 1.167543, 19.874955], [1.450517, 4.303462, 4.027692], [1.400111, 4.202149, 11.942065], [1.64217, 4.378829, 20.075439], [4.256235, 4.171261, 3.860286], [4.199933, 4.202752, 11.940766], [4.42314, 3.984288, 19.582977], [5.546936, 5.574369, 5.975464], [5.600094, 5.599624, 13.932343], [2.84283, 2.827687, 5.980786], [2.80139, 2.801671, 13.934089], [3.16717, 2.836862, 21.809292], [-0.016735, 0.008333, 0.044359], [5.600892, 7.3e-05, 7.96154], [5.631786, 0.005247, 15.921264], [2.800392, 2.800573, 7.96154], [2.815946, 2.796227, 15.921097], [5.686886, 0.015788, 4.023469], [5.600838, 0.000109, 11.94231], [5.596087, 0.065301, 19.916761], [2.877805, 2.796091, 3.942388], [2.800338, 2.800609, 11.94231], [2.882537, 2.905712, 19.900767], [2.843293, 5.56735, 1.999524], [2.800435, 5.8e-05, 9.954798], [2.809014, 0.003985, 17.870737], [5.667115, 2.807716, 1.98703], [5.600828, 2.80065, 9.957153], [5.674092, 2.790098, 17.8735], [2.820645, 0.006898, 5.979686], [2.800241, 0.00016, 13.929822], [5.630815, 2.816837, 5.975912], [5.600848, 2.800568, 13.927467], [5.580204, 2.907922, 22.152829], [1.21405, 1.617788, 23.519416], [1.138301, 1.665098, 31.797814], [1.136666, 1.664191, 40.062069], [3.94813, 1.126302, 24.225865], [3.938801, 1.135804, 32.648482], [3.938041, 1.131157, 40.914878], [4.045422, 1.125947, -0.052471], [1.815903, 4.591252, 23.741268], [1.661605, 4.465598, 31.797814], [1.663825, 4.465633, 40.067481], [4.437136, 3.984787, 24.495893], [4.462105, 3.936304, 32.648482], [4.46432, 3.932174, 40.914383], [4.537746, 3.955808, 0.15796], [0.501185, 0.164305, 26.020202], [0.51873, 0.140111, 34.288932], [0.508173, 0.138935, 42.545599], [2.299369, 2.890809, 26.022706], [2.281176, 2.940611, 34.288932], [2.288865, 2.925567, 42.540718], [1.152372, 1.66137, 28.527464], [1.138301, 1.665098, 36.780048], [1.118191, 1.664351, 45.022757], [3.95443, 1.142803, 27.669603], [3.938801, 1.135804, 35.92938], [3.914829, 1.094503, 44.249134], [1.672285, 4.467176, 28.498049], [1.661605, 4.465598, 36.780048], [1.688577, 4.482267, 44.962859], [4.477141, 3.931908, 27.673499], [4.462105, 3.936304, 35.92938], [4.48298, 3.90385, 44.212222], [5.260038, 5.354777, 21.814952], [5.086088, 5.460428, 30.157656], [5.081676, 5.461291, 38.420497], [5.181364, 5.433638, 46.688751], [3.322398, 2.661923, 30.160655], [3.31923, 2.660791, 38.420497], [3.245932, 2.738896, 46.650673], [5.643584, -0.043197, 23.961027], [5.600703, 0.000201, 32.223148], [5.597695, -0.001741, 40.478457], [2.791256, 2.828225, 23.972151], [2.800203, 2.800701, 32.223148], [2.80299, 2.796637, 40.480402], [2.826987, 2.815351, 0.016879], [5.606328, 0.002437, 28.08807], [5.600703, 0.000201, 36.354715], [5.617957, -0.020813, 44.595194], [2.81214, 2.800291, 28.089538], [2.800203, 2.800701, 36.354715], [2.78538, 2.793047, 44.607896], [2.874356, 5.401422, 26.000901], [2.861649, 5.389578, 34.288932], [2.857492, 5.379048, 42.553019], [5.551583, 2.589893, 26.024897], [5.539257, 2.589078, 34.288932], [5.54521, 2.582882, 42.547384], [2.766195, 0.232291, 22.0568], [2.740364, 0.211835, 30.149216], [2.738757, 0.211824, 38.420497], [2.769066, 0.182915, 46.634209], [0.063557, 3.012196, 30.150311], [0.061149, 3.012324, 38.420497], [0.012193, 2.956876, 46.687493]]}}, "run_times": ["r²SCAN relaxation of a strained layer in the DFT code, 4 runs (20 atoms): 50 to 69 s each on 16 vCPUs (AMD EPYC, Intel Xeon).", "r²SCAN bands and permittivity of a strained layer in the DFT code, 2 runs (20 atoms): 58 to 88 s each on 16 vCPUs (AMD EPYC).", "r²SCAN, HSE06, dielectric-dependent hybrid and spin–orbit levels of a strained layer in the DFT code, 2 runs (20 atoms): 129 to 162 s each on 16 vCPUs (AMD EPYC).", "r²SCAN relaxation of the superlattice (120 atoms): 340 s on 16 vCPUs (AMD EPYC)."]}